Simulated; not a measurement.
{"formula": "PrPmO2S", "space_group": "P3m1", "property": "relaxed structure and formation energy", "method": {"name": "r²SCAN", "program": "our DFT code", "known_error": "On compounds of trivalent lanthanides with 4f in the core in our tests, it missed measured volumes by 1.5% and five formation enthalpies by 0.1 eV per atom on average. Its competing phases and elements may have used any of our builds. Put on one zero, their energies agreed within 0.13 meV per atom in nine of ten, but about one magnetic run in fifty ended in another state."}, "notes": ["A learned potential took the relaxation's first steps, and DFT finished it. No distortion of lower symmetry was looked for, except any that an order of spins or orbitals brings, so the crystal may be unstable against one.", "The hull is built from a list of measured and predicted phases of these elements, in the same method. Most of those were relaxed by a learned potential and then loosely by DFT, which in a few left the potential's cell as it was.", "The density takes Pm's mass number as 145.", "A label such as O1 counts that element's sites, in the structure's order.", "Our list of phases has no other structure of this formula, so none was compared.", "Pr and Pm are calculated as trivalent, with their 4f electrons held in the core, so those moments and levels are left out. Their PAW files are pslibrary's, regenerated with an added f projector that was set by agreement with VASP.", "Holding 4f in the core leaves false steps in formation energy from one lanthanide to the next. In our tests against measurement, and relative to La₂O₃, the sesquioxides in plain r²SCAN are bound too weakly by 0.4 eV for each Pr, 0.25 for Nd and 0.1 for Sm, and too strongly by up to 0.1 for Tb to Er and 0.2 for Tm. Gd's and Lu's, with 4f in the valence, are 0.15 and 0.2 too weak on that scale. The steps are smaller in alloys. The energy above the hull mostly cancels these steps. A frozen 4f shell overstates the lanthanides' contraction. In our r²SCAN tests against measured cells, insulators' volumes were typically 2% too large with Pr or Nd and 1 to 2% too small with Dy to Tm, against 0.5% too large with Y, La or Lu. Pr's filled 4f level can really lie above the anions' bands, and narrow the gap greatly. Pr₂O₃'s measured optical gap is 3.9 eV (quoted by Boust et al., arXiv:2110.00400), while in our test HSE06 gave 5.3 with Pr's 4f shell frozen.", "Promethium has no stable isotope, so this crystal is radioactive.", "The gap in r²SCAN is usually too narrow, unless a real 4f level lies inside it."], "structure": {"cell": {"a": 3.974, "c": 6.84}, "sites": [["Pr", "1a", 0, 0, 0], ["Pm", "1b", "1/3", "2/3", 0.4385], ["O", "1a", 0, 0, 0.3525], ["O", "1b", "1/3", "2/3", 0.0947], ["S", "1c", "2/3", "1/3", 0.7163]], "relaxed_in": "r²SCAN", "before_relaxation": {"source": "a calculated one from the Open Quantum Materials Database", "space_group": "P3m1", "cell": {"a": 3.958, "c": 6.802}, "sites": [["Pr", "1a", 0, 0, 0], ["Pm", "1b", "1/3", "2/3", 0.4405], ["O", "1a", 0, 0, 0.3543], ["O", "1b", "1/3", "2/3", 0.0951], ["S", "1c", "2/3", "1/3", 0.7182]]}}, "values": {"formation_energy_eV_per_atom": -3.368, "energy_above_hull_meV_per_atom": 3, "band_gap_eV": 3.22, "gap_is_direct": false, "least_direct_gap_eV": 3.86, "density_g_per_cm3": 6.21, "volume_Å3_per_atom": 18.71, "magnetic_order_without_4f_moments": "none", "dimensions_of_bonding": 3, "is_polar": true, "nearest_neighbours_Å": {"Pm–O": 2.35, "Pr–O": 2.38, "Pm–S": 2.98}, "neighbours": {"Pr": "4 O (3 at 2.38 and 1 at 2.41 Å) and 3 S at 3.00 Å", "Pm": "4 O (1 at 2.35 and 3 at 2.37 Å) and 3 S at 2.98 Å", "O1": "3 Pm at 2.37 Å and 1 Pr at 2.41 Å", "O2": "1 Pm at 2.35 Å and 3 Pr at 2.38 Å", "S": "3 Pm at 2.98 Å and 3 Pr at 3.00 Å"}, "shortest_distances_of_other_pairs_Å": {"Pr–Pm": 3.78, "Pr–Pr": 3.97, "Pm–Pm": 3.97}, "lowest_mixture_of_other_formulas": [{"formula": "Pm2O2S", "space_group": "P-3m1", "share_of_atoms": 0.5, "formation_energy_eV_per_atom": -3.415, "structure_is_by_analogy": true}, {"formula": "Pr2O2S", "space_group": "P-3m1", "share_of_atoms": 0.5, "formation_energy_eV_per_atom": -3.328, "structure_is_from": "the Materials Project"}], "energy_above_that_mixture_meV_per_atom": 3}, "notes_on_the_results": {"notes": ["Through its 4 O and 3 S, Pr shares edges with 6 Pr and 6 Pm, and corners with 3 Pm. Through its 4 O and 3 S, Pm shares edges with 6 Pr and 6 Pm, and corners with 3 Pr.", "The formation energy is relative to double hcp Pr, double hcp Pm, O₂ molecules and orthorhombic S₈.", "No moments survive from a start with parallel spins.", "The band gap is indirect, from A to K. The least direct gap lies at Γ."]}, "run_times": {"relaxation_and_ground_state": ["The learned potential PET-OMat, first guess at the structure, which DFT may not use (5 atoms): 9 s on 4 vCPUs (Intel Xeon).", "Our DFT code, r²SCAN single point, 2 runs (5 atoms): 4 s (144 k-points, spin-polarised) and 4 s (450 k-points) on 4 vCPUs (AMD EPYC).", "Our DFT code, r²SCAN relaxation (5 atoms, 144 k-points, 6 steps): 6 s on 4 vCPUs (AMD EPYC).", "Our DFT code, r²SCAN single point with band energies, 2 runs (5 atoms, 144 k-points): 4 s (bands at 11 k-points) and 6 s (bands at 77 k-points) on 4 vCPUs (AMD EPYC).", "Together these used 2.2 vCPU-minutes."]}}